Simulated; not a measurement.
{"formula": "Ca4Al6O13", "space_group": "I-43m", "property": "relaxed structure and formation energy", "method": {"name": "r²SCAN", "program": "dft", "known_error": "On oxides and halides in our tests, it missed measured formation enthalpies by 0.07 eV per atom and volumes by 1% on average. Its competing phases and elements may have used one too. Put on one zero, their energies agreed within 0.13 meV per atom in nine of ten, but about one magnetic run in fifty ended in another state."}, "notes": ["A learned potential took the relaxation's first steps, and DFT finished it. No distortion of lower symmetry was looked for, except any that an order of spins or orbitals brings, so the crystal may be unstable against one.", "The hull is built from a list of measured and predicted phases of these elements, in the same method. Most of those were relaxed by a learned potential and then loosely by DFT, which in a few left the potential's cell as it was.", "A label such as O1 counts that element's sites, in the structure's order.", "The formation energy is relative to fcc Ca, fcc Al and O₂ molecules.", "The relaxed crystal is itself among the listed phases, one from the Materials Project.", "The gap in r²SCAN is typically 20 to 30% too narrow, by our tests."], "caution": "Some of these results are doubtful; see the notes after them.", "structure": {"cell": {"a": 8.795}, "sites": [["Ca", "8c", 0.1538, 0.1538, 0.1538], ["Al", "12d", 0.25, 0.5, 0], ["O", "2a", 0, 0, 0], ["O", "24g", 0.1397, 0.1397, 0.4101]], "relaxed_in": "r²SCAN", "before_relaxation": {"source": "a calculated one from the Materials Project", "space_group": "I-43m", "cell": {"a": 8.804}, "sites": [["Ca", "8c", 0.154, 0.154, 0.154], ["Al", "12d", 0.25, 0.5, 0], ["O", "2a", 0, 0, 0], ["O", "24g", 0.1399, 0.1399, 0.4109]]}}, "values": {"formation_energy_eV_per_atom": -3.281, "energy_above_hull_meV_per_atom": 38, "cohesive_energy_eV_per_atom": 6.19, "band_gap_eV": 4.51, "gap_is_direct": false, "least_direct_gap_eV": 4.53, "density_g_per_cm3": 2.59, "volume_Å3_per_atom": 14.79, "magnetic_order": "none", "dimensions_of_bonding": 3, "is_polar": false, "nearest_neighbours_Å": {"Al–O": 1.75, "Ca–O": 2.26}, "neighbours": {"Ca": "4 O (3 at 2.26 and 1 at 2.34 Å) [CaO₄, with angles of 96 and 121°]", "Al": "4 O at 1.75 Å [AlO₄ tetrahedron]", "O1": "4 Ca at 2.34 Å", "O2": "2 Al at 1.75 Å (125° apart) and 1 Ca at 2.26 Å"}, "shortest_distances_of_other_pairs_Å": {"Al–Al": 3.11, "Ca–Al": 3.44, "Ca–Ca": 3.83}, "lowest_mixture_of_other_formulas": [{"formula": "Ca5Al6O14", "space_group": "Cmc2_1", "share_of_atoms": 0.543, "formation_energy_eV_per_atom": -3.314, "structure_is_from": "the Materials Project"}, {"formula": "CaAl2O4", "space_group": "P2_1/m", "share_of_atoms": 0.457, "formation_energy_eV_per_atom": -3.327, "structure_is_from": "the Materials Project"}], "energy_above_that_mixture_meV_per_atom": 38}, "measured": ["Measured: density 2.5 g/cm³ (sodalite type, single crystal, directly measured density).", "Measured: volume 15.12 Å³/atom (diffraction)."], "notes_on_the_results": {"notes": ["Through its 4 O, Ca shares corners with 3 Ca (Ca–O–Ca 109°) and 6 Al. Through its 4 O, Al shares corners with 4 Ca and 4 Al (Al–O–Al 125°).", "Learned potentials relaxed some other structures of this formula and put them higher, and DFT didn't calculate them, so one may still be lower.", "No moments survive from a start with parallel spins.", "The band gap is indirect, from H to Γ. The least direct gap lies at Γ."]}, "run_times": {"relaxation_and_ground_state": ["r²SCAN single point, 2 runs (23 atoms): 8 s (5×5×5 k-mesh) and 22 s (3×3×3 k-mesh, spin-polarised) on 4 vCPUs.", "r²SCAN relaxation (23 atoms, 3×3×3 k-mesh, 4 steps): 7 s on 4 vCPUs (AMD EPYC).", "r²SCAN single point with band energies, 2 runs (23 atoms, 3×3×3 k-mesh): 11 s (bands at 4 k-points) and 19 s (bands at 20 k-points) on 4 vCPUs (Intel Xeon).", "Together these used 4.5 vCPU-minutes."]}}